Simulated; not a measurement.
{"formula": "SrCuF6", "space_group": "P-1", "property": "altermagnetism and spin splitting", "method": {"name": "r²SCAN", "program": "dft", "known_error": "Its classing of a given order agreed with a second analysis for all 137 antiferromagnets in our tests, so it is as sure as the calculated order and structure."}, "notes": ["These values belong to the calculated collinear order, which may well not be the real one, and another order would have others.", "The remaining notes are on the crystal's structure and ground state.", "r²SCAN can choose the wrong magnetic order, or give one to a crystal that really has none."], "caution": "The crystal's structure or ground state is in some doubt; see the notes after the results.", "structure": {"cell": {"a": 4.485, "b": 4.69, "c": 5.968, "alpha": 103.17, "beta": 127.47, "gamma": 81.5}, "sites": [["Sr", "1a", 0, 0, 0], ["Cu", "1g", 0, 0.5, 0.5], ["F", "2i", 0.0857, 0.5636, 0.2605], ["F", "2i", 0.2939, 0.1839, 0.5568], ["F", "2i", 0.3961, 0.7477, 0.8227]], "relaxed_in": "r²SCAN", "starting_structure": "a calculated one from the Alexandria database"}, "values": {"is_altermagnet": false, "largest_spin_moment_within_a_sphere_μB": 0.55}, "ground_state": {"method": "r²SCAN", "program": "dft", "energy_above_hull_meV_per_atom": 0, "magnetic_order": "antiferromagnetic"}, "notes_on_the_results": {"notes": ["In the calculated order, spins are opposed in all of the Cu–Cu pairs at 4.49 Å and in all at 4.69 Å. The real crystal's pattern can be another.", "It isn't an altermagnet, since a translation takes one spin's atoms to the other's, which makes the two spins' bands the same at every k-point. None of the orders that were searched is one.", "The remaining notes are on the crystal's structure and ground state.", "The crystal's relaxation moved far from the starting structure.", "Without a U, the gap in r²SCAN of a compound with moments on an open d shell can be several times too narrow."]}}